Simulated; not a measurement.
{"formula": "HgS", "space_group": "Fddd", "property": "electric field gradients and quadrupole couplings", "method": {"name": "r²SCAN+rVV10", "program": "dft", "known_error": "These runs use's own PAW data, which differ from the ground state's."}, "notes": ["The gradients are for atoms at rest. Vzz is the tensor's principal value of largest size. A coupling is the size of eQVzz/h, for the isotope's tabulated quadrupole moment Q (Stone, IAEA, INDC(NDS)-0833, 2021).", "Spin–orbit coupling is left out, which can move the gradients at and beside Hg. In our tests it moved some heavy elements' by next to nothing, and Bi's in Bi₂Se₃ by over half.", "We haven't compared a gradient at Hg with measurement, so the known error doesn't cover it.", "The remaining notes are on the crystal's structure and ground state.", "Without spin–orbit coupling, a narrow gap in r²SCAN+rVV10 of a compound of Sb, Te, Hg or Tl can be too wide as well as too narrow."], "caution": "The crystal's structure or ground state is in some doubt; see the notes after the results.", "structure": {"origin_choice": 2, "cell": {"a": 7.833, "b": 11.19, "c": 12.353}, "sites": [["Hg", "16f", 0.125, 0.3351, 0.125], ["S", "16g", 0.125, 0.125, 0.2716]], "relaxed_in": "r²SCAN+rVV10", "starting_structure": "a calculated one from the Alexandria database"}, "values": {"sites": {"Hg": {"Vzz_1e21_V_per_m2": -58.2, "asymmetry": 0.43, "Vzz_axis": "towards a neighbouring S", "isotope": "201Hg", "quadrupole_coupling_size_MHz": 545, "highest_NQR_line_MHz": 281}, "S": {"Vzz_1e21_V_per_m2": -13.2, "asymmetry": 0.61, "isotope": "33S", "quadrupole_coupling_size_MHz": 22.1, "highest_NQR_line_MHz": 11.7}}}, "ground_state": {"method": "r²SCAN+rVV10", "program": "dft", "energy_above_hull_meV_per_atom": 206, "magnetic_order": "none"}, "notes_on_the_results": {"notes": ["The remaining notes are on the crystal's structure and ground state.", "The crystal lies 206 meV per atom above another structure of this formula, a measured one (COD 9012082) in space group P3_221."]}, "run_times": {"this_property": ["r²SCAN+rVV10 single point with electric field gradients (8 atoms, 189 k-points): 28 s on 4 vCPUs (Intel Xeon)."]}}